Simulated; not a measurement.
{"formula": "Rb2Cd2Be3F12", "space_group": "P2_13", "property": "electric field gradients and quadrupole couplings", "method": {"name": "r²SCAN", "program": "dft", "known_error": "In our tests on 74 crystals, 83 quadrupole couplings of various elements lay typically 10% from the measured ones, and within 25% four times in five, though small ones can be far off."}, "notes": ["The gradients are for atoms at rest. Vzz is the tensor's principal value of largest size. A coupling is the size of eQVzz/h, for the isotope's tabulated quadrupole moment Q (Stone, IAEA, INDC(NDS)-0833, 2021). A site's number counts its element's sites in the structure's order.", "The remaining notes are on the crystal's structure and ground state.", "The gap of a halide in r²SCAN is typically 25 to 35% too narrow, by our tests."], "structure": {"cell": {"a": 10.397}, "sites": [["Rb", "4a", 0.0563, 0.0563, 0.0563], ["Rb", "4a", 0.2945, 0.2945, 0.2945], ["Cd", "4a", 0.5773, 0.5773, 0.5773], ["Cd", "4a", 0.8352, 0.8352, 0.8352], ["Be", "12b", 0.0258, 0.7399, 0.1249], ["F", "12b", -0.0038, 0.6011, 0.167], ["F", "12b", 0.0092, 0.8303, 0.242], ["F", "12b", 0.0228, 0.9288, 0.7877], ["F", "12b", 0.0708, 0.164, 0.7507]], "relaxed_in": "r²SCAN", "starting_structure": "a measured one from the Crystallography Open Database"}, "values": {"sites": {"Rb1": {"Vzz_1e21_V_per_m2": 1.4, "asymmetry": 0.0, "Vzz_axis": "along ⟨111⟩", "isotope": "87Rb", "quadrupole_coupling_size_MHz": 4.52, "highest_NQR_line_MHz": 2.26}, "Rb2": {"Vzz_1e21_V_per_m2": 4.14, "asymmetry": 0.0, "Vzz_axis": "along ⟨111⟩", "isotope": "87Rb", "quadrupole_coupling_size_MHz": 13.4, "highest_NQR_line_MHz": 6.68}, "Cd1": {"Vzz_1e21_V_per_m2": 5.4, "asymmetry": 0.0}, "Cd2": {"Vzz_1e21_V_per_m2": 3.28, "asymmetry": 0.0}, "Be": {"Vzz_1e21_V_per_m2": 0.037, "asymmetry": 0.76, "isotope": "9Be", "quadrupole_coupling_size_MHz": 0.047, "highest_NQR_line_MHz": 0.026}, "F1": {"Vzz_1e21_V_per_m2": 7.39, "asymmetry": 0.43}, "F2": {"Vzz_1e21_V_per_m2": 7.87, "asymmetry": 0.11}, "F3": {"Vzz_1e21_V_per_m2": 8.45, "asymmetry": 0.07}, "F4": {"Vzz_1e21_V_per_m2": 6.28, "asymmetry": 0.64}}}, "ground_state": {"method": "r²SCAN", "program": "dft", "energy_above_hull_meV_per_atom": 7, "magnetic_order": "none"}, "run_times": {"this_property": ["r²SCAN single point with electric field gradients (76 atoms, 32 k-points): 28 s on 16 vCPUs (AMD EPYC)."]}}